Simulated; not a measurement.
{"formula": "Be0.933Ag0.067Se", "space_group": "F-43m", "property": "random alloy", "of": {"alloy": "Be1-xAgxSe", "x": 0.067}, "method": {"name": "r²SCAN on a special quasirandom cell of 60 atoms, at 0 K and without the entropy of mixing", "program": "The DFT code, and icet 4.0 for the arrangement", "known_error": "We have no test on such alloys, and in our tests on six alloys of two metals, the mixing energy missed the measured or fitted one by 17 meV per atom on average, and by 48 in Cu–Au."}, "notes": ["Be and Ag differ by an odd number of valence electrons. The cell has no spin and no defect to compensate that, where a real alloy may trap or compensate its carriers.", "In our tests two codes' mixing energies differed by up to 1.3 meV per atom, which here would be 0.04 eV in the interaction parameter.", "Neither end member was found to have moments, and the cell was calculated without spin.", "The cell holds only 2 Ag atoms, so it is a rough stand-in for a random alloy.", "The distances are means over each shared site's 4 nearest atoms.", "The formation energy is relative to hcp Be, fcc Ag and trigonal Se.", "Our list of phases has no other structure of this formula, so none was compared."], "caution": "Some of these results are doubtful; see the notes after them.", "values": {"mixing_energy_meV_per_atom": 24.8, "interaction_parameter_eV_per_shared_site": 0.796, "formation_energy_eV_per_atom": -0.846, "density_g_per_cm3": 4.44, "volume_Å3_per_atom": 17.68, "volume_above_vegards_law_percent": -0.1, "mean_nearest_neighbour_distances_Å": {"Be–Se": 2.24, "Ag–Se": 2.53}}, "structure": {"cell": {"a": 5.211}, "sites": [[{"Be": 0.933, "Ag": 0.067}, "4a", 0, 0, 0], ["Se", "4c", 0.25, 0.25, 0.25]], "relaxed_in": "r²SCAN", "starting_structure": "one between the relaxed BeSe and AgSe, both begun in the structure of BeSe, which is a calculated one from the Materials Project"}, "ground_state": {"method": "r²SCAN", "program": "dft", "energy_above_hull_meV_per_atom": 37}, "notes_on_the_results": {"notes": ["The cell has no gap in r²SCAN, so HSE06 wasn't run.", "Among measured and predicted phases the hull is of BeSe (F-43m), AgSe2 (Pnnm) and Ag2Se (P2_12_12_1), and lies 12 meV per atom below the end members in this structure, from which the mixing energy is taken.", "The mixing energy takes the end members on the cell's own k-points, and would be 24.8 meV per atom with them on their usual meshes. In our tests on small cells of metals, the k-points left errors of up to 4 meV per atom in the mixing energy.", "The structure is the supercell's average, in BeSe's symmetry, and the atoms lie up to 0.56 Å from its sites. A learned potential took the relaxation's first steps, and DFT finished it."]}, "run_times": {"this_property": ["r²SCAN single point, 12 runs: from 3 s (2 atoms, 1,024 k-points, light settings) to 36 s (4 atoms, 512 k-points, spin-polarised, light settings) on 4 vCPUs, summing to 2.7 min.", "r²SCAN single point (60 atoms, 96 k-points): 5.6 min on 16 vCPUs (AMD EPYC).", "r²SCAN relaxation, 6 runs (2 atoms): from 3 s (7×7×7 k-mesh, 3 steps) to 54 s (12×12×12 k-mesh, spin-polarised, 3 steps) on 4 vCPUs, summing to 2.6 min.", "r²SCAN relaxation (60 atoms, 48 k-points, 7 steps): 13 min on 16 vCPUs (AMD EPYC).", "r²SCAN single point with band energies, 3 runs (2 atoms): from 2 s (7×7×7 k-mesh, bands at 68 k-points) to 8 s (1,024 k-points, bands at 145 k-points) on 4 vCPUs, summing to 12 s.", "r²SCAN single point with band energies (60 atoms, 60 k-points, bands at 154 k-points): 9.8 min on 16 vCPUs (AMD EPYC).", "The learned potential PET-MAD, first guess at the structure, which DFT may not use (2 atoms): 11 s on 4 vCPUs (AMD EPYC).", "The learned potential PET-MAD, relaxations of the shaken end members, with the choice of their supercell (60 atoms): 61 s on 4 vCPUs (AMD EPYC).", "icet and the learned potential PET-MAD, search for a special quasirandom structure, and its relaxation to start DFT from (60 atoms): 47 s on 4 vCPUs (AMD EPYC).", "Together these used 8.1 vCPU-hours.", "Its runs, timed or not, include those on its pure end members."]}}